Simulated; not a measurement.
{"formula": "K3Er2TmO6", "space_group": "C2/m", "property": "orbital make-up of the electronic states", "method": {"name": "r²SCAN, with Löwdin's projections of the states", "program": "our DFT code", "known_error": "In our tests on 61 crystals, our DFT code and VASP agreed within 0.05 eV on a centre and 1 point on a share nine times in ten, but another choice of orbitals often changes a share by 10 to 60% of itself, and typically moves a centre by 0.1 eV, or by 0.3 for an early metal's d and 0.7 for a metal's p."}, "notes": ["Our DFT code projects the states on free atoms' orbitals, made orthogonal by Löwdin's method, and our own script averages over energy, so counts and shares are approximate.", "A shell's centre is the mean energy of the middle 80% of its filled states, over all its element's atoms, and its marks are the means around their 10% and 90% points. Its count includes its share of the bonds, so a formally empty shell has one too.", "What a shell has below the lowest energy that is counted, as in the 2s bands of N, O and F, is left out, so its count can be short.", "Energies are from the valence-band top, and states are counted down to −12 eV, or −17 for K 3p. A shell may have gaps between its marks, so its centre is a mean and needn't be a level. Weight in a distant band can pull a mark far out, and the centre too.", "The shares of the highest filled and the lowest empty state are means over any states that are degenerate with them. Those within 0.3 eV can differ, since a flatter band nearby can outweigh that state.", "The rest of the states lies in shells that aren't named, such as most elements' outer s, or in no orbital, as between the atoms. Most metals' empty p shells aren't projected on, so their neighbours' counts and shares take in part of that weight.", "The d shells of Er and Tm are wide enough to take in part of the neighbours' states, so their weight in the filled states can be too high.", "The remaining notes are on the crystal's structure and ground state.", "Er and Tm are calculated as trivalent, with their 4f electrons held in the core, so those moments and levels are left out. Their PAW files are pslibrary's, regenerated with an added f projector that was set by agreement with VASP.", "Tm's empty 4f level may really lie below the conduction band, and narrow the gap.", "The gap in r²SCAN is usually too narrow, unless a real 4f level lies inside it."], "structure": {"cell": {"a": 5.891, "b": 10.204, "c": 6.484, "beta": 107.63}, "sites": [["K", "2a", 0, 0, 0], ["K", "4g", 0, 0.3335, 0], ["Er", "4h", 0, 0.1667, 0.5], ["Tm", "2d", 0, 0.5, 0.5], ["O", "4i", 0.2296, 0, 0.6841], ["O", "8j", 0.2273, 0.3341, 0.6842]], "relaxed_in": "r²SCAN", "starting_structure": "a calculated one from the Alexandria database"}, "values": {"filled_shells": {"K 3p": {"electrons_per_atom": 6.0, "centre_eV": -12.23, "lower_mark_eV": -12.7, "upper_mark_eV": -12.0}, "Er 5d": {"electrons_per_atom": 1.2, "centre_eV": -1.7, "lower_mark_eV": -2.5, "upper_mark_eV": -0.9}, "Tm 5d": {"electrons_per_atom": 1.2, "centre_eV": -1.69, "lower_mark_eV": -2.5, "upper_mark_eV": -0.9}, "O 2p": {"electrons_per_atom": 5.0, "centre_eV": -1.14, "lower_mark_eV": -2.2, "upper_mark_eV": -0.3}}, "shares_within_0.3_eV_of_the_valence_band_top_percent": {"O 2p": 95, "Er 5d": 1, "the rest": 4}, "shares_within_0.3_eV_of_the_conduction_band_bottom_percent": {"Er 5d": 40, "Tm 5d": 18, "O 2p": 6, "the rest": 37}, "shares_of_the_highest_filled_state_percent": {"O 2p": 98, "the rest": 2}, "shares_of_the_lowest_empty_state_percent": {"Er 5d": 41, "Tm 5d": 18, "O 2p": 6, "the rest": 35}}, "ground_state": {"method": "r²SCAN", "program": "our DFT code", "energy_above_hull_meV_per_atom": 0, "magnetic_order_without_4f_moments": "none"}, "notes_on_the_results": {"notes": ["The highest energy at which K 3p holds most of the states is −11.91 eV, and the next band begins 8.95 eV above that."]}, "run_times": {"this_property": ["Our DFT code, r²SCAN single point with density of states (12 atoms, 100 k-points, 1,089-point k-mesh for the density of states): 24 s on 16 vCPUs (Intel Xeon)."]}}